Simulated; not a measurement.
{"formula": "NiMoO(PO4)2", "space_group": "Pnma", "property": "relaxed structure and formation energy", "method": {"name": "r²SCAN+U (U = 2.4 eV on Ni and 2.7 eV on Mo)", "program": "dft", "known_error": "On oxides and halides with a U in our tests, it missed measured formation enthalpies by 0.03 eV per atom and volumes by 1% on average. Its competing phases and elements may have used any of our builds. Put on one zero, their energies agreed within 0.13 meV per atom in nine of ten, but about one magnetic run in fifty ended in another state."}, "notes": ["A learned potential took the relaxation's first steps, and DFT finished it. No distortion of lower symmetry was looked for, except any that an order of spins or orbitals brings, so the crystal may be unstable against one.", "The hull is built from a list of measured and predicted phases of these elements, in the same method. Most of those were relaxed by a learned potential and then loosely by DFT, which in a few left the potential's cell as it was.", "The energies of the metals with a U, and of O₂, F₂ and Cl₂, each have a shift that is fitted to measured formation enthalpies.", "A label such as P1 counts that element's sites, in the structure's order.", "The formation energy is relative to Ni's fitted energy, Mo's fitted energy, black P (measured enthalpies usually start from red P or else from white P, which lies higher) and O₂'s fitted energy.", "In our tests on oxides of divalent Mn or Ni, the gap in r²SCAN with a U was mostly too narrow, by up to 1.8 eV.", "r²SCAN+U can choose the wrong magnetic order, or give one to a crystal that really has none."], "caution": "Some of these results are doubtful; see the notes after them.", "structure": {"cell": {"a": 13.839, "b": 6.343, "c": 7.721}, "sites": [["Ni", "4a", 0, 0, 0], ["Mo", "4c", 0.1291, 0.25, 0.3582], ["P", "4c", 0.3232, 0.25, 0.3691], ["P", "4c", 0.439, 0.25, 0.8444], ["O", "4c", 0.0255, 0.25, 0.5321], ["O", "4c", 0.0644, 0.25, 0.1632], ["O", "4c", 0.2411, 0.25, 0.5145], ["O", "4c", 0.2452, 0.25, 0.2157], ["O", "4c", 0.4692, 0.25, 0.6562], ["O", "8d", 0.1234, 0.555, 0.3824], ["O", "8d", 0.1201, 0.5486, 0.8684]], "relaxed_in": "r²SCAN+U (U = 2.4 eV on Ni and 2.7 eV on Mo)", "before_relaxation": {"source": "a calculated one from the Materials Project", "space_group": "Pnma", "cell": {"a": 14.01, "b": 6.439, "c": 8.034}, "sites": [["Ni", "4a", 0, 0, 0], ["Mo", "4c", 0.1252, 0.25, 0.3548], ["P", "4c", 0.3176, 0.25, 0.3946], ["P", "4c", 0.4432, 0.25, 0.8406], ["O", "4c", 0.0231, 0.25, 0.5261], ["O", "4c", 0.0597, 0.25, 0.1638], ["O", "4c", 0.2312, 0.25, 0.5246], ["O", "4c", 0.2464, 0.25, 0.2338], ["O", "4c", 0.4815, 0.25, 0.6637], ["O", "8d", 0.1202, 0.5573, 0.3725], ["O", "8d", 0.1261, 0.5495, 0.8981]]}}, "values": {"formation_energy_eV_per_atom": -2.063, "energy_above_hull_meV_per_atom": 66, "band_gap_eV": 1.42, "gap_is_direct": false, "least_direct_gap_eV": 1.55, "density_g_per_cm3": 3.53, "volume_Å3_per_atom": 13.03, "magnetic_order": "ferromagnetic", "kind_of_order_is_decided_in_this_method": false, "net_moment_μB_per_formula_unit": 2.0, "dimensions_of_bonding": 3, "is_polar": false, "nearest_neighbours_Å": {"P–O": 1.5, "Mo–O": 1.75, "Ni–O": 1.97}, "neighbours": {"Ni": "6 O (2 at 1.97, 2 at 2.04 and 2 at 2.21 Å) [NiO₆ octahedron, uneven bonds, angles 82 to 98°]", "Mo": "6 O at 1.75 to 1.97 Å [MoO₆ octahedron, uneven bonds, angles 72 to 102°]", "P1 and P2": "4 O at 1.50 to 1.60 Å", "O1, O3, O4 and O6": "1 P at 1.53 to 1.60 Å and 1 Mo at 1.94 to 1.97 Å (P–O–Mo 97 to 175°)", "O2": "1 Mo at 1.75 Å and 2 Ni at 2.21 Å", "O5": "1 P at 1.51 Å and 2 Ni at 2.04 Å", "O7": "1 P at 1.50 Å and 1 Ni at 1.97 Å (P–O–Ni 125°)"}, "shortest_distances_of_other_pairs_Å": {"Ni–Ni": 3.17, "Ni–Mo": 3.65}, "lowest_mixture_of_other_formulas": [{"formula": "Mo2O3(PO4)2", "space_group": "Pnma", "share_of_atoms": 0.577, "formation_energy_eV_per_atom": -2.151, "structure_is_by_analogy": true}, {"formula": "Ni2P2O7", "space_group": "P2_1/c", "share_of_atoms": 0.423, "formation_energy_eV_per_atom": -2.1, "structure_is_from": "the Materials Project"}], "energy_above_that_mixture_meV_per_atom": 66}, "notes_on_the_results": {"notes": ["Through its 6 O, Ni shares edges with 2 Ni, and corners with 2 Mo and 4 P. Through its 6 O, Mo shares an edge with 1 P, and corners with 2 Ni and 3 P. Through its 4 O, P1 shares an edge with 1 Mo, and corners with 2 Ni. Through its 4 O, P2 shares corners with 2 Ni and 3 Mo.", "No other structure of this formula was found to lie lower.", "The magnetic order is undecided, since the lowest states are too close to rank with confidence.", "Occupations of the d shells' natural orbitals, out of 1 for each spin, with U = 2.7 eV on Mo and 2.4 eV on Ni: Ni, majority 1.00 × 3, 0.99, 0.98 and minority 1.00 × 2, 0.99, 0.15, 0.09; Mo, majority 0.42, 0.40, 0.38, 0.37, 0.36 and minority 0.41, 0.38, 0.37, 0.35, 0.34.", "The band gap is indirect, from Γ to a point near k = (0, 0.33, 0). Both edges of the gap belong to the majority spin. The least direct gap within one spin lies at a point near k = (0.25, 0.1, 0.04). Here k is in the reciprocal axes of the conventional cell."]}, "run_times": {"relaxation_and_ground_state": ["The learned potential PET-OMat, first guess at the structure, which DFT may not use (52 atoms): 18 s on 4 vCPUs (Intel Xeon).", "r²SCAN+U single point (52 atoms, 18 k-points, spin-polarised): 3 s on one H100 GPU.", "r²SCAN+U single point, 9 runs: from 15 s (52 atoms, 12 k-points, light settings) to 84 s (104 atoms, 6 k-points, spin-polarised, light settings) on 4 vCPUs, summing to 6.6 min.", "r²SCAN+U single point, 14 runs (spin-polarised): from 15 s (52 atoms, 12 k-points, light settings) to 2.0 min (104 atoms, 36 k-points) on 16 vCPUs, summing to 13 min.", "r²SCAN+U relaxation (52 atoms, 18 k-points, spin-polarised, 8 steps): 3.8 min on 4 vCPUs (Intel Xeon 6975P-C).", "r²SCAN+U relaxation (52 atoms, 18 k-points, 8 steps): 32 s on 16 vCPUs (Intel Xeon).", "r²SCAN+U single point with band energies (52 atoms, 72 k-points, bands at 38 k-points, spin-polarised): 5 s on one H100 GPU.", "r²SCAN+U single point with band energies (52 atoms, 72 k-points, bands at 38 k-points, spin-polarised): 87 s on 16 vCPUs (AMD EPYC).", "r²SCAN+U single point with band energies (52 atoms, 72 k-points, bands at 15 k-points, spin-polarised): 2.9 min on 4 vCPUs (Intel Xeon 6975P-C).", "Together these used 5.0 vCPU-hours and 9 s of an H100."]}}